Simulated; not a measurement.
{"formula": "Ba2Ag15Sn2", "space_group": "R-3m", "property": "plasma frequency and Fermi velocity", "method": {"name": "r²SCAN", "program": "The DFT code and BoltzTraP2 26.3.1", "known_error": "In our tests on 28 metals, its plasma frequencies missed the measured ones by 13% in the median and were mostly too high, most of all in the magnets Fe and FeSn, at 1.7 and 2.6 times the measured."}, "notes": ["BoltzTraP2 interpolated the bands from 3560 irreducible k-points. The sums over the Fermi surface are at 300 K, without spin–orbit coupling. The plasma frequency is Drude's, unscreened. All electrons are taken to have one mean free path λ, which isn't calculated. Correlations that make electrons heavier are left out."], "values": {"plasma_frequency_eV": 3.63, "rms_fermi_velocity_1e5_m_per_s": 5.1, "resistivity_times_mean_free_path_1e-16_ohm_m2": 20.6, "lowest_plasma_frequency_eV": 3.34, "highest_plasma_frequency_eV": 4.14, "resistivity_times_mean_free_path_along_best_axis_1e-16_ohm_m2": 16.5, "resistivity_times_mean_free_path_along_worst_axis_1e-16_ohm_m2": 23.5}, "structure": {"cell": {"a": 9.96, "c": 14.132}, "sites": [["Ba", "6c", 0, 0, 0.3468], ["Ag", "9d", 0.5, 0, 0.5], ["Ag", "18f", 0.3062, 0, 0], ["Ag", "18h", 0.1659, 0.8341, 0.1773], ["Sn", "6c", 0, 0, 0.1001]], "relaxed_in": "r²SCAN", "starting_structure": "a calculated one from the Alexandria database"}, "ground_state": {"method": "r²SCAN", "program": "dft", "energy_above_hull_meV_per_atom": 79, "magnetic_order": "none"}, "notes_on_the_results": {"notes": ["The plasma frequency is 3.34 eV in the ab plane and 4.14 along c, with a root mean square of 3.63. On their own k-mesh, these sums have 0.41 states per eV and atom at the Fermi level.", "The resistivity times λ is 23.5 × 10⁻¹⁶ Ω m² in the ab plane and 16.5 along c, with a harmonic mean of 20.6."]}, "run_times": {"this_property": ["r²SCAN single point with band energies, 19 runs (19 atoms, 112 k-points): from 20 s (bands at 31 k-points) to 4.3 min (bands at 509 k-points) on 16 vCPUs (Intel Xeon), summing to 44 min.", "BoltzTraP2, band interpolation and Boltzmann transport, 5 runs (19 atoms): from 3 s (8 bands, 85 irreducible k-points) to 14 s (8 bands, 1,248 irreducible k-points) on 4 vCPUs (AMD EPYC), summing to 31 s.", "BoltzTraP2, band interpolation and Boltzmann transport (19 atoms, 8 bands, 3,560 irreducible k-points): 52 s on 32 vCPUs (AMD EPYC).", "Together these used 12 vCPU-hours."]}}